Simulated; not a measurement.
{"material": "amorphous Ti₄₇N₃₁Nb₂₂", "family": "amorphous metals", "design": {"base": "Ti", "second": "N", "second_percent": 31, "third": "Nb", "third_percent": 22, "fourth": null, "fourth_percent": 0}, "nominal_atomic_percent": {"N": 31.0, "Nb": 22.0, "Ti": 47.0}, "method": "One cell of this glass, which learned potentials quenched from the melt and DFT then relaxed. One cell's values scatter about the glass's. Where there is nitrogen, springs keep its atoms from pairing while a cell is hot, so a real melt might lose that nitrogen as gas. So fast a quench leaves more disorder than a real glass has, and the composition may really crystallise or unmix. VASP then calculated the cells in r²SCAN at one k-point, without spin. A cell counts as relaxed if no force is over 0.15 eV/Å. For the moduli, our DFT code relaxed the atoms of this cell further, to a tolerance of 0.01 eV/Å, in r²SCAN at one k-point, at VASP's volume and with spin treated as in VASP. No atom moved by more than 0.03 Å. Our DFT code then relaxed the atoms again under each of six strains, at ±1%. A cell gives no moduli if an atom then moves by over 0.15 Å. One k-point is coarse for a metal, so a finer mesh could move the moduli either way. The moduli are Voigt's averages, an upper bound. Neighbours are counted within the mean of their solid-angle shells (but within 0.4 Å of the sum of their covalent radii for a pair with N), and their means are over the atoms. The mean bond length averages each kind of bond's median. The formation energy is from the elements' crystals and molecules, whose runs had their own cutoff and k-meshes, with no correction.", "check_against_measurements": {"summary": "Against measurements on amorphous metals, this method's mean error, and its root-mean-square error in a change, were: density 3% high and 9% (31 cases); Young's modulus 9% low and 17% (58 cases, and 2 with no value). Over amorphous materials of all sorts, they were 1% high and 2% for 50 bond lengths, and 1% high and 13% for 53 coordination numbers. No formation energy or thermal conductivity was compared. Magnetisations were compared almost only for alloys rich in Fe, Co and Ni. The spins start parallel, so a dilute alloy can keep a moment here and really be no ferromagnet, as Co₄₅Y₅₅ did, with 0.12 T. Moduli for which DFT relaxed the atoms under strain, as here, weren't compared with measurements. In those that were, a learned potential proposed how the atoms shift, which relaxes them less fully, and so gives stiffer values. So this record's method is probably further below measured moduli, on average, than that comparison shows.", "properties": {"density": {"bar": "missed, with an error in a change of 9%, against a bar of 5.5% and 80% for predicting no change", "least_change_taken_as_resolved": "10%"}, "Young's modulus": {"bar": "unchecked", "least_change_taken_as_resolved": "22%"}}}, "atoms_in_the_cell": {"N": 32, "Nb": 22, "Ti": 48}, "density_g_per_cm3": 5.805, "youngs_modulus_gpa": 166.628, "mean_coordination": 10.588, "mean_bond_length_angstrom": 2.678, "formation_energy_ev_per_atom": -0.938, "bulk_modulus_gpa": 163.446, "shear_modulus_gpa": 62.638, "failures": [], "structure_from_the_learned_potential": {"cubic_cell_side_angstrom": 11.108, "positions_angstrom": {"N": [[2.194, 3.197, 9.357], [8.255, 4.611, 2.748], [1.677, 5.877, 10.648], [8.751, 1.088, 6.999], [1.294, 5.522, 6.678], [5.971, 11.084, 5.742], [7.603, 4.247, 8.237], [6.201, 2.879, 6.029], [0.375, 2.527, 6.559], [2.738, 5.852, 3.016], [5.645, 2.253, 8.885], [9.632, 10.296, 4.296], [4.4, 8.251, 7.456], [10.186, 8.454, 0.729], [3.128, 0.408, 9.752], [0.08, 4.61, 1.238], [2.424, 2.13, 2.161], [4.849, 5.773, 8.461], [10.933, 1.721, 3.533], [8.473, 7.712, 3.482], [2.37, 10.202, 6.33], [5.164, 2.978, 3.476], [7.41, 9.578, 0.748], [11.034, 6.829, 3.288], [1.108, 9.555, 2.794], [9.749, 3.195, 10.07], [2.948, 2.005, 6.402], [8.93, 5.95, 0.334], [6.321, 6.912, 0.07], [9.958, 6.491, 6.023], [8.661, 4.403, 5.326], [9.876, 8.666, 7.821]], "Nb": [[3.53, 3.952, 2.586], [5.201, 0.72, 10.252], [5.227, 3.221, 10.873], [3.51, 9.791, 11.071], [8.158, 5.795, 6.811], [3.302, 9.662, 2.709], [0.787, 9.171, 7.411], [3.385, 4.953, 9.743], [5.566, 9.808, 4.042], [3.372, 8.524, 5.553], [6.637, 3.261, 2.022], [1.54, 2.425, 4.587], [1.872, 7.809, 9.695], [9.206, 5.186, 9.439], [2.853, 6.646, 7.582], [6.63, 4.557, 4.462], [2.919, 6.808, 1.022], [6.472, 1.521, 4.318], [1.066, 10.948, 9.653], [6.892, 9.973, 9.763], [10.529, 1.465, 11.055], [9.478, 8.66, 5.745]], "Ti": [[7.831, 9.472, 2.818], [9.274, 4.113, 0.913], [10.317, 8.644, 2.863], [6.39, 1.041, 7.425], [10.387, 8.646, 9.755], [3.913, 0.304, 5.691], [6.961, 7.59, 4.785], [5.634, 3.923, 7.733], [9.328, 6.007, 4.12], [4.603, 6.887, 3.39], [8.02, 8.023, 8.29], [4.939, 7.735, 9.477], [4.172, 1.215, 2.629], [5.366, 6.553, 6.68], [7.508, 6.299, 2.027], [0.513, 2.835, 1.9], [5.138, 5.613, 0.899], [9.364, 3.224, 3.773], [8.12, 2.956, 6.555], [10.732, 4.405, 5.953], [10.973, 6.491, 0.486], [3.461, 9.985, 8.216], [3.613, 1.949, 8.451], [1.916, 3.673, 7.334], [8.003, 10.817, 5.519], [0.942, 10.062, 4.76], [10.287, 1.113, 5.482], [6.867, 0.44, 1.275], [1.438, 0.779, 6.961], [5.658, 8.531, 1.138], [4.268, 3.066, 5.36], [1.223, 0.401, 2.239], [7.65, 2.694, 9.612], [1.0, 9.176, 0.779], [2.555, 1.985, 11.084], [5.969, 9.364, 6.938], [9.293, 10.287, 0.477], [0.779, 5.113, 3.082], [2.721, 5.392, 5.068], [0.642, 4.076, 10.365], [0.629, 7.094, 5.382], [8.188, 7.746, 11.052], [9.252, 10.713, 8.209], [10.895, 6.558, 7.89], [10.248, 2.284, 8.184], [9.382, 0.686, 2.803], [1.77, 7.631, 3.198], [6.584, 5.601, 9.595]]}}, "structure_relaxed_by_dft": {"cubic_cell_side_angstrom": 11.107, "positions_angstrom": {"N": [[2.191, 3.256, 9.352], [8.223, 4.596, 2.73], [1.695, 5.869, 10.781], [8.771, 1.092, 7.039], [1.292, 5.521, 6.696], [5.965, 0.019, 5.786], [7.613, 4.285, 8.224], [6.181, 2.903, 6.036], [0.407, 2.543, 6.561], [2.737, 5.791, 2.962], [5.641, 2.243, 8.863], [9.641, 10.28, 4.325], [4.37, 8.256, 7.485], [10.171, 8.44, 0.732], [3.104, 0.4, 9.704], [0.098, 4.55, 1.257], [2.469, 2.082, 2.065], [4.843, 5.797, 8.481], [11.083, 1.533, 3.557], [8.484, 7.745, 3.492], [2.34, 10.199, 6.32], [5.109, 2.929, 3.479], [7.431, 9.631, 0.754], [10.988, 6.761, 3.122], [1.083, 9.528, 2.786], [9.76, 3.205, 10.063], [2.968, 1.976, 6.423], [8.915, 5.951, 0.366], [6.341, 6.933, 0.144], [9.943, 6.479, 5.957], [8.676, 4.372, 5.295], [9.856, 8.644, 7.778]], "Nb": [[3.495, 3.872, 2.557], [5.204, 0.662, 10.154], [5.219, 3.183, 10.887], [3.438, 9.866, 11.098], [8.152, 5.772, 6.771], [3.283, 9.606, 2.759], [0.75, 9.152, 7.338], [3.408, 5.008, 9.786], [5.587, 9.845, 4.078], [3.352, 8.529, 5.551], [6.566, 3.357, 2.089], [1.558, 2.36, 4.634], [1.815, 7.721, 9.71], [9.22, 5.244, 9.468], [2.816, 6.681, 7.61], [6.597, 4.577, 4.513], [2.986, 6.969, 0.985], [6.492, 1.554, 4.331], [1.007, 10.853, 9.678], [6.989, 10.008, 9.759], [10.488, 1.48, 11.081], [9.417, 8.601, 5.711]], "Ti": [[7.836, 9.511, 2.826], [9.268, 4.097, 0.913], [10.297, 8.612, 2.822], [6.48, 1.066, 7.447], [10.359, 8.615, 9.734], [3.89, 0.288, 5.65], [6.922, 7.592, 4.758], [5.624, 3.948, 7.725], [9.298, 5.969, 4.077], [4.55, 6.916, 3.392], [7.984, 8.041, 8.272], [4.953, 7.776, 9.523], [4.194, 1.105, 2.529], [5.308, 6.57, 6.66], [7.55, 6.303, 1.982], [0.507, 2.769, 1.931], [5.153, 5.635, 0.95], [9.24, 3.14, 3.744], [8.126, 2.962, 6.537], [10.775, 4.37, 5.909], [11.006, 6.502, 0.673], [3.388, 9.936, 8.214], [3.608, 1.995, 8.451], [1.945, 3.695, 7.317], [8.01, 10.864, 5.507], [0.85, 10.115, 4.705], [10.288, 1.195, 5.537], [7.007, 0.534, 1.233], [1.428, 0.751, 6.984], [5.667, 8.611, 1.176], [4.232, 3.088, 5.347], [1.304, 0.379, 2.081], [7.664, 2.724, 9.627], [1.004, 9.158, 0.77], [2.491, 1.964, 10.991], [5.922, 9.396, 6.998], [9.337, 10.273, 0.462], [0.779, 5.053, 3.128], [2.765, 5.395, 5.066], [0.66, 4.148, 10.399], [0.665, 7.07, 5.401], [8.16, 7.762, 11.053], [9.323, 10.705, 8.221], [10.825, 6.593, 7.832], [10.312, 2.343, 8.229], [9.488, 0.6, 2.818], [1.736, 7.577, 3.19], [6.58, 5.613, 9.62]]}}, "run_times": ["tight r²SCAN relaxation in our DFT code, 5 runs (98 to 102 atoms): 34 to 55 s each on 16 vCPUs (AMD EPYC, Intel Xeon).", "r²SCAN relaxations in our DFT code at a strain of each sign, 16 runs (98 to 102 atoms): 57 to 213 s each on 16 vCPUs (AMD EPYC, Intel Xeon)."]}